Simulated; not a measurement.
{"formula": "V5Si3N", "space_group": "P6_3/mcm", "property": "optical response and colour of a metal", "method": {"name": "r²SCAN", "program": "dft", "known_error": "In our tests on 21 metals, its reflectance near 633 nm missed the measured one by 4 percentage points in the median, but by 19 to 28 in copper, TiN and AuAl₂, and in an earlier test by 38 in VN."}, "notes": ["The spectrum is that of independent particles, without local fields or spin–orbit coupling. The free electrons' damping isn't calculated, but taken as 0.1 eV. The transitions between bands are smeared by 0.1 eV, and their lifetimes, which would smooth peaks and dips, are left out.", "A reflectance is a flat surface's at normal incidence, and the colour is that of its mirror reflection in daylight. They and ε are means over polarisations. The film is free-standing and has that mean ε, and the sunlight is AM1.5G. The sphere is far smaller than the wavelength, and a value for a range is a mean over photon energy. The dip is the lowest clear local minimum from 390 to 750 nm, and its place is only rough.", "The lowest plasmon is taken as the first energy at which ε₁ rises through zero with an ε₂ under 2, or under 5 if that zero is sharp. The strongest peak of energy loss can lie far higher. Over 8 eV ε₁ often grazes zero, so the plasmon can be many eV wide, and another zero could have counted. Its energy hasn't been tested against measurement."], "structure": {"cell": {"a": 7.052, "c": 4.929}, "sites": [["V", "4d", "1/3", "2/3", 0], ["V", "6g", 0.2279, 0, 0.25], ["Si", "6g", 0.5902, 0, 0.25], ["N", "2b", 0, 0, 0]], "relaxed_in": "r²SCAN", "starting_structure": "a calculated one from the Materials Project"}, "values": {"unscreened_plasma_energy_of_free_electrons_eV": 2.88, "least_unscreened_plasma_energy_over_polarisations_eV": 2.74, "polarisation_of_plasmon_and_onset": "along c", "lowest_plasmon_eV": 18.55, "interband_onset_eV": null, "reflectance_percent": {"450 nm": 47, "550 nm": 49, "633 nm": 51, "650 nm": 52}, "permittivity_at_633_nm": {"ε1": 0.52, "ε2": 18}, "dip_in_reflectance": {"wavelength_nm": 400, "reflectance_percent": 42}, "interband_ε2": {"0.5 eV": 112, "0.75 eV": 56, "1 eV": 39, "1.25 eV": 31, "1.5 eV": 25, "2 eV": 18, "3 eV": 12, "5 eV": 9.1}, "colour_CIELAB": {"L*": 76, "a*": 1, "b*": 3, "C*": 3}, "sunlight_absorbed_by_an_opaque_piece_percent": 43, "daylight_through_a_10_nm_film_percent": 26, "width_of_hyperbolic_range_eV": 0.0, "absorption_of_a_small_sphere_in_water_um2_per_um3": {"400 to 700 nm": 15, "700 to 1350 nm": 5.4}, "mean_interband_ε2_from_800_to_2500_nm": 46}, "ground_state": {"method": "r²SCAN", "program": "dft", "energy_above_hull_meV_per_atom": 33, "magnetic_order": "none"}, "notes_on_the_results": {"notes": ["The free electrons' plasma energy is 2.88 eV (2.7 across c and 3.2 along c). The plasmon is given for light polarised along c, where the crystal conducts best. That polarisation's ε₁ first rises through zero at 0.26 eV, but with an ε₂ of 184 that is too damped to count as a plasmon. The lowest zero that is sharp, or has little loss, is the plasmon at 18.55 eV.", "For light polarised along c, the ε₂ of the transitions between bands is already over 1 at 0.3 eV, the lowest energy that is looked at, so no onset is given. A clear window, in which it stays under 1 just above the plasmon, is looked for only where the plasmon lies under 5 eV.", "At 633 nm, by axis, ε is 2.6 + 16i across c and −3.6 + 21i along c. Depending on the polarisation, it reflects 48% across c and 58% along c, a contrast of 10 points.", "The absorption of a small sphere of it in water has no strong, clear peak between 0.5 and 5 eV, but rises to 43 μm² per μm³ by 5 eV. The sphere's plasmon needs ε₁ near −3.5 and a small ε₂.", "From 6.71 eV to 7.33 eV, ε₁ is negative for one polarisation and positive for another, and that is the widest of several such stretches. But to count as hyperbolic it has to be larger in size than ε₂ in both, and no such range is 0.05 eV wide. Within that stretch it comes nearest at 7.24 eV, where ε is −1.4 + 10i across c and 1.8 + 13i along c."]}, "run_times": {"this_property": ["r²SCAN single point with independent-particle optics (18 atoms, 324 k-points, 203 bands, k·p interpolation between the k-points): 2.5 min on 4 vCPUs (AMD EPYC)."]}}